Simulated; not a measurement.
{"formula": "FrLa2CuS4", "space_group": "Cmcm", "property": "spin–orbit splittings at the band edges", "method": {"name": "r²SCAN with spin–orbit coupling", "program": "dft", "known_error": "In our tests on 11 semiconductors with no atom heavier than tellurium, r²SCAN's split-off energies were typically 5% under the measured ones (in Carrier and Wei, arXiv:cond-mat/0403409), while its gaps are usually too narrow, and its spin splittings have had only one test against measurement (Sakano et al., arXiv:1205.3005)."}, "notes": ["The bands, and so the gap, were made self-consistent with spin–orbit coupling, with no atom moved.", "The crystal has an inversion, which with time reversal keeps every level twofold, so no band's spins are split.", "Coordinates of k are in the reciprocal axes of the conventional cell.", "The remaining notes are on the crystal's structure and ground state.", "Nearly all the compounds of Fr from which the hull is built are copies of like elements' compounds, so a missing competing phase is likelier than usual.", "r²SCAN+rVV10 puts Cu's and Ag's filled d levels too high, so such a compound's gap is typically 0.6 to 1.1 eV too narrow, and can close."], "structure": {"cell": {"a": 4.177, "b": 14.71, "c": 14.209}, "sites": [["Fr", "4c", 0, 0.1015, 0.25], ["La", "8f", 0, 0.3655, 0.0588], ["Cu", "4c", 0, 0.8295, 0.25], ["S", "4a", 0, 0, 0], ["S", "4c", 0, 0.4118, 0.25], ["S", "8f", 0, 0.256, 0.611]], "relaxed_in": "r²SCAN+rVV10", "starting_structure": "a guess, made by putting other elements into another crystal's structure, with its cell estimated from like compounds, by learned potentials and a fit to DFT's volumes"}, "values": {"r²SCAN_gap_without_the_coupling_eV": 1.21, "r²SCAN_gap_with_the_coupling_eV": 1.2, "valence_top_at": "near k = (0, 1, 0.33)", "conduction_bottom_at": "zone-boundary point k = (0, 1, 0)", "valence_spin_splitting_meV": 0, "valence_spin_splitting_coefficient_α_eV_Å": 0, "conduction_spin_splitting_meV": 0, "conduction_spin_splitting_coefficient_α_eV_Å": 0}, "ground_state": {"method": "r²SCAN+rVV10", "program": "dft", "energy_above_hull_meV_per_atom": 0, "magnetic_order": "none"}, "notes_on_the_results": {"notes": ["Without the coupling, neither edge is a threefold level that lies clear of the other bands, so no split-off energy is given."]}, "run_times": {"this_property": ["r²SCAN single point, 2 runs (16 atoms): 44 s (24 k-points) and 81 s (96 k-points) on 4 vCPUs (Intel Xeon).", "r²SCAN single point with band energies (16 atoms, 24 k-points, bands at 60 k-points): 27 s on 16 vCPUs (Intel Xeon).", "r²SCAN single point with band energies (16 atoms, 24 k-points, bands at 14 k-points): 48 s on 4 vCPUs (Intel Xeon).", "r²SCAN+SOC single point with band energies (16 atoms, 24 k-points, with a search for the band edges over many further k-points): 6.0 min on 16 vCPUs (AMD EPYC).", "Together these used 1.9 vCPU-hours."]}}